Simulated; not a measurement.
{"formula": "MnNi", "space_group": "Pm-3m", "property": "Raman spectrum", "method": {"name": "harmonic modes at Γ, from force constants by displacements in r²SCAN", "program": "The DFT code, with our own scripts for the modes and their symmetries", "known_error": "In our tests on 8 metals, half of 23 measured Raman lines were met within 2.1%, but three were 13 to 15% off."}, "notes": ["Scattering by magnons is left out.", "The k-points can move a metal's low modes far: in our tests a denser mesh raised one by half in one metal, and made a large imaginary one real in another.", "The remaining notes are on the crystal's structure and ground state.", "r²SCAN can give a metal moments that are too large, or that the real one lacks, and can choose the wrong order.", "r²SCAN's large moments on Mn made several metals' volumes over 5% too large in our tests."], "structure": {"cell": {"a": 2.921}, "sites": [["Mn", "1a", 0, 0, 0], ["Ni", "1b", 0.5, 0.5, 0.5]], "relaxed_in": "r²SCAN", "starting_structure": "a calculated one from the Materials Project"}, "values": {"lines_allowed_by_symmetry": 0, "strongest_line_cm-1": null, "strongest_line_percent_of_area": null, "strongest_line_efficiency_1e-9_per_cm_per_sr": 0, "total_efficiency_1e-9_per_cm_per_sr": 0, "lines": [], "optical_modes_by_where_symmetry_allows_them": {"infrared": "T1u"}}, "ground_state": {"method": "r²SCAN", "program": "dft", "energy_above_hull_meV_per_atom": 0, "magnetic_order": "ferromagnetic"}, "notes_on_the_results": {"notes": ["There is no first-order Raman line. Weaker scattering by pairs of phonons isn't calculated.", "A separate calculation of its harmonic spectrum, by frozen waves, found no imaginary mode at its own wavevectors."]}, "run_times": {"this_property": ["r²SCAN finite-difference Γ-point phonons with their ground state (2 atoms, 8,788 k-points, spin-polarised): 22 s on 16 vCPUs (AMD EPYC)."]}}